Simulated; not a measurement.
{"formula": "Mo3Al8", "space_group": "C2/m", "property": "vacancy", "of": {"defect": "Mo vacancy", "site": ["Mo", "2a", 0, 0, 0], "charge": 0}, "method": {"name": "r²SCAN supercell, relaxed in a fixed cell", "program": "dft", "known_error": "In 25 pure metals the vacancy's energy was 0.3 eV from the measured one on average and up to 1.1 eV off; no alloy or metallic compound was checked, and of magnetic compounds only two oxides, whose O vacancies were 0.3 and 0.9 eV too high."}, "notes": ["It is in a supercell of 66 atoms that repeats every 9.9 Å.", "In the compound the chemical potential of Mo is at most its element's, and wherever it is lower, the vacancy costs less by as much.", "An element's sites are numbered in the order in which the structure lists them."], "caution": "The crystal's structure or ground state is in some doubt; see the notes after the results.", "structure": {"cell": {"a": 9.175, "b": 3.632, "c": 10.026, "beta": 100.91}, "sites": [["Mo", "2a", 0, 0, 0], ["Mo", "4i", 0.0947, 0, 0.6595], ["Al", "4i", 0.1865, 0, 0.2777], ["Al", "4i", 0.2724, 0, 0.9098], ["Al", "4i", 0.3681, 0, 0.5417], ["Al", "4i", 0.4603, 0, 0.1795]], "relaxed_in": "r²SCAN", "starting_structure": "a calculated one from the Materials Project"}, "values": {"formation_energy_with_its_atom_put_in_its_element_eV": 2.27, "the_same_with_no_atom_moved_eV": 2.54, "element_as": "bcc Mo (space group Im-3m)", "change_of_net_moment_muB": 0.0}, "ground_state": {"method": "r²SCAN", "program": "dft", "energy_above_hull_meV_per_atom": 0, "magnetic_order": "none"}, "notes_on_the_results": {"notes": ["Of the sites that DFT relaxed, the cheapest is Mo1.", "Relaxing moves the nearest atoms: 12 Al by between 0.14 Å inwards and 0.09 Å outwards.", "A learned potential (PET-OMat) gave DFT its first guesses, and found no other low minimum by pushing the atoms around this vacancy. Also relaxed: Mo2, 0.39 eV higher (its largest move is Al's 0.20 Å).", "The remaining notes are on the crystal's structure and ground state.", "The ground state's bands, in r²SCAN, touch or overlap only slightly, and that functional can close a real gap."]}, "run_times": {"this_property": ["The learned potential PET-OMat, relaxations of a supercell with a vacancy (65 atoms, 2 defect positions): 32 s on 16 vCPUs (Intel Xeon).", "r²SCAN relaxation in a fixed cell, 3 runs (18 k-points): from 53 s (65 atoms, 4 steps) to 2.5 min (66 atoms, 4 steps) on 16 vCPUs (AMD EPYC), summing to 5.1 min.", "r²SCAN single point, 8 runs: from 16 s (65 atoms, 18 k-points) to 3.7 min (65 atoms, 18 k-points, spin-polarised) on 16 vCPUs, summing to 13 min.", "r²SCAN single point (11 atoms, 108 k-points): 19 s on 4 vCPUs (Intel Xeon).", "Together these used 5.1 vCPU-hours.", "Its runs, timed or not, include those on the perfect crystal, but not any shared ones behind its element's energy."]}}